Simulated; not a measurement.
{"formula": "LaUO2(CN2)", "space_group": "Cm", "property": "orbital make-up of the electronic states", "method": {"name": "r²SCAN, with Löwdin's projections of the states", "program": "our DFT code", "known_error": "In our tests on 61 crystals, our DFT code and VASP agreed within 0.05 eV on a centre and 1 point on a share nine times in ten, but another choice of orbitals often changes a share by 10 to 60% of itself, and typically moves a centre by 0.1 eV, or by 0.3 for an early metal's d and 0.7 for a metal's p."}, "notes": ["Our DFT code projects the states on free atoms' orbitals, made orthogonal by Löwdin's method, and our own script averages over energy, so counts and shares are approximate.", "A shell's centre is the mean energy of the middle 80% of its filled states, over all its element's atoms, and its marks are the means around their 10% and 90% points. Its count includes its share of the bonds, so a formally empty shell has one too.", "What a shell has below the lowest energy that is counted, as in the 2s bands of N, O and F, is left out, so its count can be short.", "Energies are from the valence-band top, and states are counted down to −12 eV. A shell may have gaps between its marks, so its centre is a mean and needn't be a level. Weight in a distant band can pull a mark far out, and the centre too.", "In reality the 5f states of U are much changed by spin–orbit coupling and by correlation, which are left out, so their figures are only a rough guide.", "The shares of the highest filled and the lowest empty state are means over any states that are degenerate with them. Those within 0.3 eV can differ, since a flatter band nearby can outweigh that state.", "The rest of the states lies in shells that aren't named, such as most elements' outer s, or in no orbital, as between the atoms. Most metals' empty p shells aren't projected on, so their neighbours' counts and shares take in part of that weight.", "The d shells of La and U are wide enough to take in part of the neighbours' states, so their weight in the filled states can be too high.", "The f shell of La is empty in the free atom, so its count is mixed in from other states, and its weight in the filled states depends much on the projection.", "r²SCAN puts the empty f levels of La too low, so their share of the lowest empty states can be too high.", "The remaining notes are on the crystal's structure and ground state.", "A partly filled 5f shell has several states in r²SCAN, and a calculation can end in one that is up to 0.1 eV per atom above the lowest, with another gap and another ranking of the magnetic orders. An order of the 5f electrons can distort a crystal far more here than it really does: in our tests it strained a cubic one by 3.5%.", "The ground state's moments on uranium are the spins alone, without the orbital moments that spin–orbit coupling brings. The real moments on uranium, and their order, may be quite different, or they may vanish.", "r²SCAN puts the filled 5f levels of uranium too high and the empty ones too low, so the real gap may be much wider than r²SCAN's.", "With spin–orbit coupling a gap in r²SCAN is usually too narrow, so it needn't be nearer the real one than the gap without.", "r²SCAN can choose the wrong magnetic order, or give one to a crystal that really has none."], "structure": {"cell": {"a": 6.871, "b": 3.956, "c": 8.293, "beta": 92.4}, "sites": [["La", "2a", 0, 0, 0], ["U", "2a", 0.344, 0, 0.3628], ["C", "2a", 0.6837, 0, 0.6832], ["O", "2a", 0.0185, 0, 0.2945], ["O", "2a", 0.3375, 0, 0.0875], ["N", "2a", 0.6541, 0, 0.8288], ["N", "2a", 0.7137, 0, 0.5383]], "relaxed_in": "r²SCAN", "starting_structure": "a calculated one from the Open Quantum Materials Database"}, "values": {"filled_shells": {"La 5d": {"electrons_per_atom": 1.2, "centre_eV": -5.97, "lower_mark_eV": -8.2, "upper_mark_eV": -3.4}, "La 4f": {"electrons_per_atom": 0.2, "centre_eV": -4.87, "lower_mark_eV": -6.6, "upper_mark_eV": -1.6}, "U 6d": {"electrons_per_atom": 1.3, "centre_eV": -5.97, "lower_mark_eV": -8.3, "upper_mark_eV": -2.3}, "U 5f": {"electrons_per_atom": 3.1, "centre_eV": -0.53, "lower_mark_eV": -4.3, "upper_mark_eV": 0.0}, "C 2p": {"electrons_per_atom": 1.9, "centre_eV": -7.79, "lower_mark_eV": -8.1, "upper_mark_eV": -6.9}, "O 2p": {"electrons_per_atom": 4.7, "centre_eV": -5.5, "lower_mark_eV": -6.2, "upper_mark_eV": -4.5}, "N 2p": {"electrons_per_atom": 3.8, "centre_eV": -6.11, "lower_mark_eV": -8.6, "upper_mark_eV": -3.7}}, "shares_within_0.3_eV_of_the_valence_band_top_percent": {"U 5f": 88, "U 6d": 4, "O 2p": 2, "La 5d": 2, "N 2p": 1, "C 2p": 1, "La 4f": 1, "the rest": 1}, "shares_within_0.3_eV_of_the_conduction_band_bottom_percent": {"La 5d": 29, "U 5f": 22, "U 6d": 18, "La 4f": 15, "O 2p": 8, "C 2p": 2, "N 2p": 1, "the rest": 7}, "shares_of_the_highest_filled_state_percent": {"U 5f": 90, "N 2p": 3, "C 2p": 3, "O 2p": 1, "La 4f": 1, "La 5d": 1, "U 6d": 1}, "shares_of_the_lowest_empty_state_percent": {"La 5d": 32, "U 5f": 23, "U 6d": 22, "La 4f": 12, "O 2p": 8, "C 2p": 1, "the rest": 3}}, "ground_state": {"method": "r²SCAN", "program": "our DFT code", "energy_above_hull_meV_per_atom": 178, "magnetic_order": "antiferromagnetic"}, "notes_on_the_results": {"notes": ["The remaining notes are on the crystal's structure and ground state.", "The crystal's relaxation began in space group P3m1 with 7 atoms in the primitive cell, and didn't keep that symmetry."]}, "run_times": {"this_property": ["Our DFT code, r²SCAN single point with density of states (14 atoms, 160 k-points, 784-point k-mesh for the density of states, spin-polarised): 2.0 min on 16 vCPUs (Intel Xeon)."]}}